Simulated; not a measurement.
{"formula": "SrMgZn2Ga", "space_group": "Imm2", "property": "Bader charges", "method": {"name": "r²SCAN, with Bader's analysis of the density", "program": "our DFT code", "known_error": "In our tests on over 100 crystals, our DFT code's and VASP's mean charges of an element differed by 0.01 e in the median, and by about 0.3 e at most, in perchlorates, where our DFT code's match a calculation with all the electrons."}, "notes": ["Sites are numbered by element in the order of the structure's list, and are given only where an element's atoms differ by 0.05 e or more.", "A Bader charge is not an oxidation state: in a salt it's usually smaller, and in an alloy it also counts how the atoms share the space.", "Our own script averages the atoms' charges, and gives any maximum of the density on a bond between two like atoms of a non-metal or metalloid to those atoms.", "Electrons between the atoms, as in an electride, count as an atom's unless the density has a maximum there."], "values": {"mean_charges_e": {"Sr": 1.35, "Mg": 1.4, "Zn": -0.76, "Ga": -1.24}, "charges_of_unlike_sites_e": {"Zn1": -1.02, "Zn2": -0.49}, "mean_basin_volumes_Å3": {"Sr": 20.1, "Mg": 8.1, "Zn": 25.5, "Ga": 30.1}}, "structure": {"cell": {"a": 4.385, "b": 4.441, "c": 11.239}, "sites": [["Sr", "2a", 0, 0, 0], ["Mg", "2b", 0, 0.5, 0.2515], ["Zn", "2a", 0, 0, 0.6125], ["Zn", "2b", 0, 0.5, 0.7524], ["Ga", "2a", 0, 0, 0.3867]], "relaxed_in": "r²SCAN", "starting_structure": "a calculated one from the Alexandria database"}, "ground_state": {"method": "r²SCAN", "program": "our DFT code", "energy_above_hull_meV_per_atom": 35, "magnetic_order": "none"}, "run_times": {"this_property": ["Our DFT code, r²SCAN single point with Bader charges (5 atoms, 864 k-points): 30 s on 4 vCPUs (AMD EPYC)."]}}